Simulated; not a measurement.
{"formula": "Ba3Ca2Si2N6", "space_group": "C2/c", "property": "point defect", "of": {"defect": "Ba on Ca's site"}, "method": {"name": "HSE06 supercell at one k-point, with the atoms held where r²SCAN left them after a search in PBEsol, and corrected for its size", "program": "VASP 6.6.1, with our DFT code for the band gap and the permittivities, and pydefect 0.10.1 for the correction", "known_error": "This sort of defect wasn't checked systematically, but donors' levels deeper than 0.1 eV were 0.3 eV from measured ones on average, and anion vacancies' 0.5 eV; it binds localised holes less deeply than our study in r²SCAN, by up to 2 eV in the widest gaps."}, "notes": ["Charges from +2 to −2 were calculated, in a supercell of 78 atoms whose images lie 10.1 Å apart. There, at one mean-value k-point, away from Γ, VASP relaxed 17 defect structures with PBEsol, and then, with r²SCAN, the best at each charge that the defect held. A relaxation stops, often at its first step in the second functional, once it is predicted to gain under 4 meV more in the first or 8 meV in the second, and that gain is counted. One that runs out of steps may have up to 50 meV left. The size correction (after Kumagai and Oba) uses a static permittivity of 16.4 to 19.9 by axis.", "An electron that might trap itself beside it wasn't sought. Only the nearest neighbours are listed, so longer bonds may be left out.", "The remaining notes are on the crystal's structure and ground state.", "The gap in r²SCAN is typically 20 to 30% too narrow, by our tests."], "caution": "Some of these results are doubtful; see the notes after them.", "values": {"host_band_gap_eV": 2.63, "stable_charges": [0, -1], "transition_levels": [{"charges": "0/-1", "above_valence_band_eV": 2.57, "below_conduction_band_eV": 0.07}]}, "structure": {"cell": {"a": 10.06, "b": 6.833, "c": 13.288, "beta": 101.51}, "sites": [["Ba", "4e", 0, 0.0964, 0.25], ["Ba", "8f", 0.0599, 0.2373, 0.9923], ["Ca", "8f", 0.152, 0.4406, 0.7174], ["Si", "8f", 0.221, 0.3511, 0.4205], ["N", "8f", 0.0637, 0.4535, 0.3707], ["N", "8f", 0.1671, 0.1036, 0.6613], ["N", "8f", 0.2126, 0.0908, 0.4461]], "relaxed_in": "r²SCAN", "starting_structure": "a calculated one from the Materials Project"}, "ground_state": {"method": "r²SCAN", "program": "our DFT code", "energy_above_hull_meV_per_atom": 0, "magnetic_order": "none"}, "notes_on_the_results": {"notes": ["VASP then ran HSE06 on three of the defect's structures and on the perfect cell, with the atoms held. Those are the states that were stable in r²SCAN or might become so, and the hybrid hasn't tested any other charge. The valence-band top is the perfect cell's highest level, moved by r²SCAN's step from its k-point to the true top, and the gap of 2.6 eV is HSE06's by our DFT code.", "As the Fermi level rises through the gap, the defect's charge goes from 0 to −1. (0/−1) lies 2.57 eV above the valence-band top and 0.07 eV below the conduction-band bottom. No positive state was found to be stable in the gap (though the crossing (+1/0) lies only 0.01 eV inside the valence band).", "Counting from the valence-band top, the study from r²SCAN's energies, in the same gap, has (+1/0) at 0.11 eV; (0/−1) at 2.55 eV. That study's energy at a charge of +1 isn't plain r²SCAN's, whose self-interaction tends to spread a carrier. The trapped hole's energy is taken from its orbital, as calculated in the same structure without that carrier.", "At a charge of 0, it has 5 N at 2.55 to 2.86 Å, where Ca had 5 N at 2.36 to 2.79 Å. At a charge of −1, with one unpaired electron and 31% of the atoms' spin on one Ba, it has 5 N at 2.58 to 2.88 Å, where Ca had 5 N at 2.36 to 2.79 Å.", "The level (0/−1) lies so near the conduction-band bottom that the charge −1 may not be stable. HSE06 often makes so wide a gap too narrow, by a few tenths of an eV or, in the widest, by over 2 eV, so levels may lie further from one edge or both than is given, and one just inside the true gap may be missed."]}, "run_times": {"this_property": ["Our DFT code, r²SCAN single point (26 atoms, 24 k-points): 15 s on 4 vCPUs (AMD EPYC).", "Our DFT code, HSE06 single point with band energies (26 atoms, 30 k-points, bands at 2 k-points): 3.7 min on 16 vCPUs (AMD EPYC).", "Our DFT code, r²SCAN single point with band energies (26 atoms, 42 k-points, bands at 4 k-points): 9 s on 16 vCPUs (AMD EPYC).", "Our DFT code, r²SCAN DFPT Γ-point phonons, permittivity and Born charges with their ground state (26 atoms, 36 k-points, further k-points of its own for the field's response): 2.3 min on 16 vCPUs (AMD EPYC).", "pydefect, finite-size charge corrections, 26 runs: 2 to 9 s each on 4 vCPUs, summing to 74 s.", "Its runs, timed or not, include those on the perfect crystal, and the semilocal search for the defect's structures."]}}